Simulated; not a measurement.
{"series": "Binding of C₂O₄²⁻, to give Cd(II) with n × oxalate, at a net charge of +2 − 2n", "what_changes": "the number of ligands, n", "about": "These values are gathered from the members' own records, and the series may have further members that aren't given here. A pair of members is compared in the methods that have both. The methods disagree on it if two put it in opposite orders, each by more than any stated margin, and it's otherwise too close to tell if one is within that margin. Signs are counted likewise. A percentage is null where the mean size is within the margin. Agreement between methods doesn't show that they're right.", "quantities": [{"quantity": "log₁₀ K of binding, with 12 outer waters", "methods_and_checks": ["Single points in def2-TZVPD and SMD water, with any CCSD(T) in a local approximation (DLPNO) and near its basis limit, on B3LYP-D4's structures and vibrations of the lowest forms that a learned potential proposed, at 25 °C. Any CCSD(T) has ωB97M-V's outer waters. All methods share their arrangements, which scatter by about 6 kJ/mol a solute, so small differences between members may be chance. Against 553 binding constants that were measured, or follow from measured constants, ωB97M-V's values with 12 outer waters were 2.5 powers of ten off on average (50% of their mean size), with a mean error of +1.8. The other methods' average misses were: PBE0-D3(BJ) 3.3, r²SCAN-D4 2.9, CCSD(T) 2.5 (on 131). Between like-charged cases that differ only in the ion or the ligand, the 2741 changes were off by 67% of their measured mean size, and 92% of the 1754 of a power of ten or more had the right sign. Within one oxidation state, the 2708 changes were off by 67% of their measured mean size, and 92% of the 1736 of a power of ten or more had the right sign. The check of ωB97M-V, whose marks were 2 powers of ten, 50% and 85%, was missed."], "members": [{"member": "n = 1", "note": "[Cd(H₂O)₇]²⁺ + C₂O₄²⁻ ⇌ [Cd(C₂O₄)(H₂O)₄] + 3 H₂O.", "ωB97M-V": 5.4, "PBE0-D3(BJ)": 8.2, "r²SCAN-D4": 6.3, "CCSD(T)": 8.1}, {"member": "n = 2", "note": "[Cd(C₂O₄)(H₂O)₄] + C₂O₄²⁻ ⇌ [Cd(C₂O₄)₂(H₂O)₂]²⁻ + 2 H₂O.", "ωB97M-V": 2.0, "PBE0-D3(BJ)": 1.4, "r²SCAN-D4": 0.7, "CCSD(T)": 2.8}], "agreement": {"margin": 0.5, "all methods": {"on_each_member's_sign": {"agree": 2, "disagree": 0}, "on_each_pair's_order": {"agree": 1, "disagree": 0}}, "PBE0-D3(BJ) against ωB97M-V": {"on_each_member's_sign": {"agree": 2, "disagree": 0}, "on_each_pair's_order": {"agree": 1, "disagree": 0}, "mean_difference": 1.1, "mean_absolute_difference_as_percent_of_the_mean_size": 45.9, "mean_absolute_difference_in_changes_between_members_as_percent_of_their_mean_size": 100.0}, "r²SCAN-D4 against ωB97M-V": {"on_each_member's_sign": {"agree": 2, "disagree": 0}, "on_each_pair's_order": {"agree": 1, "disagree": 0}, "mean_difference": -0.2, "mean_absolute_difference_as_percent_of_the_mean_size": 29.7, "mean_absolute_difference_in_changes_between_members_as_percent_of_their_mean_size": 64.7}, "CCSD(T) against ωB97M-V": {"on_each_member's_sign": {"agree": 2, "disagree": 0}, "on_each_pair's_order": {"agree": 1, "disagree": 0}, "mean_difference": 1.75, "mean_absolute_difference_as_percent_of_the_mean_size": 47.3, "mean_absolute_difference_in_changes_between_members_as_percent_of_their_mean_size": 55.9}}}, {"quantity": "log₁₀ K of binding, with no outer waters", "methods_and_checks": ["Single points in def2-TZVPD and SMD water, with any CCSD(T) in a local approximation (DLPNO) and near its basis limit, on B3LYP-D4's structures and vibrations of the lowest forms that a learned potential proposed, at 25 °C. Each species' form was chosen by ωB97M-V, allowing for outer waters, and so needn't be its lowest without them, or in another method. Against 553 binding constants that were measured, or follow from measured constants, ωB97M-V's values with no outer waters were 9.3 powers of ten off on average (185% of their mean size), with a mean error of +9.3. The other methods' average misses were: PBE0-D3(BJ) 10.0, r²SCAN-D4 10.1, LC-ωPBE-D3(BJ) 10.4, CCSD(T) 9.1 (on 188). Between like-charged cases that differ only in the ion or the ligand, the 2741 changes were off by 121% of their measured mean size, and 93% of the 1754 of a power of ten or more had the right sign. Within one oxidation state, the 2708 changes were off by 120% of their measured mean size, and 93% of the 1736 of a power of ten or more had the right sign. The check of ωB97M-V, whose marks were 2 powers of ten, 50% and 85%, was missed."], "members": [{"member": "n = 1", "note": "[Cd(H₂O)₇]²⁺ + C₂O₄²⁻ ⇌ [Cd(C₂O₄)(H₂O)₄] + 3 H₂O.", "ωB97M-V": 12.2, "PBE0-D3(BJ)": 12.7, "r²SCAN-D4": 11.6, "LC-ωPBE-D3(BJ)": 13.6, "CCSD(T)": 14.9}, {"member": "n = 2", "note": "[Cd(C₂O₄)(H₂O)₄] + C₂O₄²⁻ ⇌ [Cd(C₂O₄)₂(H₂O)₂]²⁻ + 2 H₂O.", "ωB97M-V": 9.4, "PBE0-D3(BJ)": 8.9, "r²SCAN-D4": 9.3, "LC-ωPBE-D3(BJ)": 9.6, "CCSD(T)": 10.2}], "agreement": {"margin": 0.5, "all methods": {"on_each_member's_sign": {"agree": 2, "disagree": 0}, "on_each_pair's_order": {"agree": 1, "disagree": 0}}, "PBE0-D3(BJ) against ωB97M-V": {"on_each_member's_sign": {"agree": 2, "disagree": 0}, "on_each_pair's_order": {"agree": 1, "disagree": 0}, "mean_difference": 0.0, "mean_absolute_difference_as_percent_of_the_mean_size": 4.6, "mean_absolute_difference_in_changes_between_members_as_percent_of_their_mean_size": 35.7}, "r²SCAN-D4 against ωB97M-V": {"on_each_member's_sign": {"agree": 2, "disagree": 0}, "on_each_pair's_order": {"agree": 1, "disagree": 0}, "mean_difference": -0.35, "mean_absolute_difference_as_percent_of_the_mean_size": 3.2, "mean_absolute_difference_in_changes_between_members_as_percent_of_their_mean_size": 17.9}, "LC-ωPBE-D3(BJ) against ωB97M-V": {"on_each_member's_sign": {"agree": 2, "disagree": 0}, "on_each_pair's_order": {"agree": 1, "disagree": 0}, "mean_difference": 0.8, "mean_absolute_difference_as_percent_of_the_mean_size": 7.4, "mean_absolute_difference_in_changes_between_members_as_percent_of_their_mean_size": 42.9}, "CCSD(T) against ωB97M-V": {"on_each_member's_sign": {"agree": 2, "disagree": 0}, "on_each_pair's_order": {"agree": 1, "disagree": 0}, "mean_difference": 1.75, "mean_absolute_difference_as_percent_of_the_mean_size": 16.2, "mean_absolute_difference_in_changes_between_members_as_percent_of_their_mean_size": 67.9}}}, {"quantity": "the product's shortest bond from the centre to that ligand, in Å", "methods_and_checks": ["B3LYP-D4 in C-PCM water, with no outer waters. Each species' form was chosen by ωB97M-V, allowing for outer waters, and so needn't be its lowest without them, or in another method."], "members": [{"member": "n = 1", "note": "In [Cd(C₂O₄)(H₂O)₄].", "B3LYP-D4": 2.272}, {"member": "n = 2", "note": "In [Cd(C₂O₄)₂(H₂O)₂]²⁻.", "B3LYP-D4": 2.277}]}]}